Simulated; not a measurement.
{"capacitor": "A film of polar (Pca2₁) Hf₀.₅Zr₀.₅O₂ (001), 8 cation planes thick, at the polar bulk's lattice, between W(110) electrodes, with Hf in place of all the outermost cations at the top face", "model": "It's a periodic stack at 0 K, which starts as one domain with abrupt, coherent interfaces, though the search may move their outermost anions. One slab of the electrode joins the film's top to the next image's bottom, which shorts the capacitor. The cell's area is 79.2 Å², each plane has 6 of the film's cations, and the electrodes are strained onto it. The alloy is one ordered arrangement, with the same composition in every layer, so its gap can differ from a random alloy's. Unless a change is named, the film starts stoichiometric, with each face ending in half of a plane of O, one for each outermost cation. Polarisation is counted from the cubic fluorite's, with every O kept between its two planes of cations.", "method": "Plane-wave PAW DFT in VASP 6.6.1 at 520 eV, with 2 irreducible k-points, Gaussian smearing of 0.15 eV and no spin. For each face the learned potential PET-MAD proposed structures, from a basin-hopping search of the registry and the outermost atoms' places, at one orientation of the electrode. Where it found several low ones, they were ranked by three DFT steps each, in a film of 6 cation planes whose middle was held as in the bulk. The whole stack's atoms and its third cell vector were then relaxed in r²SCAN+rVV10, with PET-MAD proposing the steps. Every other method is a single point on that structure. A barrier is the distance from the Fermi level to the film's band edge, extrapolated to its outermost cations along the straight line of the electrostatic potential at its middle's atoms, whose slope is the field. In a polar (001) fluorite that line is fitted with a tail from each face, which falls to 31% a plane, so its field is the one that the middle would have without the faces' distortions. r²SCAN+rVV10's edges are those of a crystal that repeats the film's middle, on a Γ-centred mesh and without spin–orbit coupling. Each other method's edges are those, moved by its difference from r²SCAN+rVV10 in the bulk. r²SCAN+rVV10, PBEsol, LDA and RPBE, whose gaps are too small, are each self-consistent in the whole stack, as is TASK, whose gap is wider. The values with HSE06's edges keep r²SCAN+rVV10's potential and Fermi level in the stack. The polarisation is the Berry phase of the crystal that repeats the middle, and the displacement field adds the electrons' response to the film's field, by PBEsol's optical permittivity. A layer's offset is null where it lacks a fifth or more of the bulk's anions. A contact is a pair within 1.2 times the sum of its covalent radii, and isn't a bond where anions lie between two metals.", "known_errors": "These ideal interfaces miss our marks against measured ones, which are rough, oxidised and full of defects. Our 52 barriers with HSE06's edges are a mean of 0.6 eV (28%) off, counting three that we couldn't calculate as wholly wrong, and their changes between electrodes 0.47 eV (94%), with 71% of signs right. In GaN the Fermi level always came out too near the valence band, by up to 1.2 eV. In our own tests, HSE06 in the whole stack differed from its edges alone by a mean of 0.15 eV, and by up to 0.7 (25%). An electrode twice as thick moved two stacks' barriers by up to 0.07 eV (3%), and Quantum ESPRESSO matched VASP's PBEsol barriers to a mean of 0.01 eV (under 1%). The barriers' changes on switching also miss our mark. Eight are a mean of 0.7 eV (130%) from measured ones, which is worse than guessing no change. SrRuO₃'s screening length on BaTiO₃ is 2.1 and 3.4 times two measured ones. An electrode twice as thick moved two stacks' changes by 0.05 eV (14 and 10%). The four built-in voltages that we checked against measurements were a mean of 1.3 V (about 190%) off, and two had the wrong sign. These energies have no measured values to be checked against. Faces of nearly the same energy can have very different barriers, and the search can miss a lower one. Between HfO₂, Hf₀.₅Zr₀.₅O₂ and ZrO₂ on one electrode, beyond the usual shift between those films, 30% of the barriers differed by over 0.25 eV (14% of their mean), and the worst by 2.5 eV, which can reverse the change on switching. So such a difference may come from the face that was found, and not from the film or electrode.", "numerical_checks": {"polarised_upwards": "The relaxation took 6 DFT points, and left a largest force of 0.028 eV/Å. With the faces' tails fitted, r²SCAN+rVV10's voltage across the film, as the top's barrier less the bottom's, is 0.46 V, where a plain line gives 0.24. A single point with spin ended with no moment over 0.05 µB. A finer k-mesh moves PBEsol's barriers by up to 0.024 eV (0.6% of its gap), and the voltage across the film from 0.412 to 0.403 V (by 2%).", "polarised_downwards": "The relaxation took 6 DFT points, and left a largest force of 0.033 eV/Å. With the faces' tails fitted, r²SCAN+rVV10's voltage across the film, as the top's barrier less the bottom's, is -0.56 V, where a plain line gives -0.32. A single point with spin ended with no moment over 0.05 µB. A finer k-mesh moves PBEsol's barriers by up to 0.021 eV (0.5% of its gap), and the voltage across the film from -0.534 to -0.529 V (by 1%)."}, "the_film's_bulk": {"lattice": "stress-free", "atoms_in_its_cell": 12, "that_cell's_r²SCAN+rVV10_edges_A": [5.245, 5.035, 5.057], "angles_deg": [90.0, 90.0, 90.0], "gaps_eV": {"r²SCAN+rVV10": 4.59, "PBEsol": 4.03, "LDA": 3.97, "RPBE": 4.14, "TASK": 5.33, "HSE06": 5.75}, "the_polar_phase's_r²SCAN+rVV10_polarisation_across_the_film_uC_per_cm2": 54.7, "its_PBEsol_optical_permittivity": 5.22}, "the_electrodes": {"crystal": "bcc W", "face": "W(110)", "r²SCAN+rVV10_bulk_a_b_c_A": [3.153, 3.153, 3.153], "principal_strains_to_fit_the_film_percent": [2.1, 0.3], "atomic_planes": 5, "atoms_in_its_first_plane": {"W": 11}}, "on_switching": {"about": "Each polarity has its own lowest interfaces, so these include any change in their bonding or registry, which a real electrode may not follow. The effective screening length is ε₀ times the barrier's change over the displacement field's, and is negative where that bonding outweighs the imperfect screening.", "the_bottom_electrode": {"electron_barrier_with_the_polarisation_pointing_away_less_towards_it_eV": {"r²SCAN+rVV10": -0.53, "PBEsol": -0.49, "LDA": -0.47, "RPBE": -0.5, "TASK": -0.56, "the_methods_agree_in_sign": "yes", "PBEsol_on_a_finer_k-mesh": -0.48}, "r²SCAN+rVV10_effective_screening_length_A": -0.039}, "the_top_electrode": {"electron_barrier_with_the_polarisation_pointing_away_less_towards_it_eV": {"r²SCAN+rVV10": -0.49, "PBEsol": -0.46, "LDA": -0.46, "RPBE": -0.46, "TASK": -0.52, "the_methods_agree_in_sign": "yes", "PBEsol_on_a_finer_k-mesh": -0.45}, "r²SCAN+rVV10_effective_screening_length_A": -0.036}, "built-in_voltage_as_the_top's_electron_barrier_less_the_bottom's_interpolated_to_no_displacement_field_V": {"r²SCAN+rVV10": -0.05, "PBEsol": -0.06, "LDA": -0.05, "RPBE": -0.06, "TASK": -0.05, "the_methods_agree_in_sign": "too close to tell"}, "mean_of_the_two_electron_barriers_upwards_less_downwards_eV": {"r²SCAN+rVV10": -0.02, "PBEsol": -0.01, "LDA": -0.01, "RPBE": -0.02, "TASK": -0.02, "the_methods_agree_in_sign": "too close to tell"}, "energy_polarised_upwards_less_downwards_J_per_m2": {"r²SCAN+rVV10": 0.02, "PBEsol": 0.02, "LDA": 0.02, "RPBE": 0.03, "the_methods_agree_in_sign": "too close to tell", "PBEsol_on_a_finer_k-mesh": 0.0}, "r²SCAN+rVV10_voltage_on_the_top_electrode_that_would_make_both_equally_stable_to_first_order_V": -0.01}, "what_the_change_does": {"about": "These are against the same capacitor with no change. The changed face was searched afresh, so they include any change in its reconstruction or registry, which can outweigh a small change's own effect.", "without_the_change": "It stays polar, with 107% of the bulk's polarisation across its middle.", "polarised_upwards": {"outcome": "It stays polar, with 107% of the bulk's polarisation across its middle.", "shift_of_the_top's_electron_barrier_eV": {"r²SCAN+rVV10": -0.05, "PBEsol": -0.05, "LDA": -0.05, "RPBE": -0.06, "TASK": -0.05, "the_methods_agree_in_sign": "too close to tell"}}, "polarised_downwards": {"outcome": "It stays polar, with 108% of the bulk's polarisation across its middle.", "shift_of_the_top's_electron_barrier_eV": {"r²SCAN+rVV10": -0.06, "PBEsol": -0.07, "LDA": -0.07, "RPBE": -0.07, "TASK": -0.06, "the_methods_agree_in_sign": "yes"}}}, "polarised_upwards": {"outcome": "It stays polar, with 107% of the bulk's polarisation across its middle.", "between_the_outermost_cation_planes_A": 17.59, "barriers_at_the_bottom_and_top_eV": {"HSE06's edges on r²SCAN+rVV10's line-up": {"for_electrons": [1.95, 2.41], "for_holes": [3.82, 3.37]}, "r²SCAN+rVV10": {"for_electrons": [1.53, 1.99], "for_holes": [3.09, 2.63]}, "PBEsol": {"for_electrons": [1.28, 1.69], "for_holes": [2.77, 2.36]}, "LDA": {"for_electrons": [1.23, 1.64], "for_holes": [2.77, 2.36]}, "RPBE": {"for_electrons": [1.34, 1.76], "for_holes": [2.82, 2.41]}, "TASK": {"for_electrons": [1.86, 2.34], "for_holes": [3.49, 3.01]}, "PBEsol_on_a_finer_k-mesh": {"for_electrons": [1.3, 1.71], "for_holes": [2.75, 2.34]}}, "upward_field_in_the_film_MV_per_cm": {"r²SCAN+rVV10": 2.6, "PBEsol": 2.3, "LDA": 2.3, "RPBE": 2.4, "TASK": 2.8}, "r²SCAN+rVV10_in_the_middle": {"upward_polarisation_of_its_structure_at_no_field_uC_per_cm2": 58.4, "upward_displacement_field_uC_per_cm2": 59.6, "strain_across_the_film_percent": -0.2}, "r²SCAN+rVV10_cation_planes_from_the_bottom": {"height_A": [0.0, 2.5, 5.04, 7.56, 10.09, 12.61, 15.11, 17.59], "cations'_offset_above_their_layer's_anions_A": [null, 0.29, 0.3, 0.31, 0.31, 0.32, 0.32, null], "that_offset_in_the_bulk_A": [0.29, 0.29, 0.29, 0.29, 0.29, 0.29, 0.29, 0.29], "states_at_the_Fermi_level_per_eV_and_cation": [0.1, 0.0053, 0.00028, 2.4e-05, 5.4e-05, 0.00066, 0.009, 0.26], "cations'_mean_Bader_charge_e": [2.45, 2.67, 2.67, 2.67, 2.67, 2.67, 2.66, 2.29]}, "r²SCAN+rVV10_interfaces": {"bottom": {"outermost_cations_to_the_electrode's_first_plane_A": 2.8, "that_plane's_buckling_A": 0.24, "outermost_non-metals'_heights_beyond_those_cations_A": {"O": [1.14, 1.21, 1.23, 1.39, 1.39, 1.49]}, "contacts_from_the_film_to_the_electrode": [{"pair": "O–W", "per_nm2": 18.9, "shortest_and_mean_A": [2.06, 2.18]}, {"pair": "Zr–W", "per_nm2": 13.9, "shortest_and_mean_A": [2.94, 3.42]}, {"pair": "Hf–W", "per_nm2": 15.1, "shortest_and_mean_A": [2.95, 3.52]}], "Bader_charge_of_the_electrode's_nearer_half_e_per_nm2": 3.24, "outermost_non-metals'_mean_Bader_charges_e": {"O": -1.25}, "search": "PET-MAD relaxed 192 structures, and DFT tried 4. In J/m² over the chosen one they had 0.00, 0.04, 0.20, 0.16 in r²SCAN+rVV10, roughly, and 0.00, 0.04, 0.13, 0.14 on PET-MAD."}, "top": {"outermost_cations_to_the_electrode's_first_plane_A": 2.54, "that_plane's_buckling_A": 0.35, "outermost_non-metals'_heights_beyond_those_cations_A": {"O": [0.27, 0.32, 0.42, 0.45, 0.5, 0.86]}, "contacts_from_the_film_to_the_electrode": [{"pair": "O–W", "per_nm2": 8.8, "shortest_and_mean_A": [2.03, 2.1]}, {"pair": "Hf–W", "per_nm2": 30.3, "shortest_and_mean_A": [2.82, 3.27]}], "Bader_charge_of_the_electrode's_nearer_half_e_per_nm2": -0.19, "outermost_non-metals'_mean_Bader_charges_e": {"O": -1.26}, "search": "PET-MAD relaxed 192 structures, and DFT tried 4. In J/m² over the chosen one they had 0.00, 0.08, 0.20, 0.25 in r²SCAN+rVV10, roughly, and 0.00, 0.09, 0.18, 0.21 on PET-MAD."}}, "r²SCAN+rVV10_structure": {"formula": "O96Hf27Zr21W55", "cell_A": [[5.245, 0.0, 0.0], [0.005, 15.105, 0.0], [1.578, -2.358, 31.735]], "only_these_atoms_are_printed": "those from 0.7 Å inside the outermost cations' planes to 3.7 Å outside", "atoms_x_y_z_A": "W 3.41 3.07 -2.93; W 0.64 4.58 -2.92; W 2.11 11.35 -2.91; W 3.88 0.51 -2.86; W 4.95 10.04 -2.85; W 0.97 1.79 -2.75; W 1.53 14.26 -2.75; W 2.46 8.51 -2.75; W 2.98 5.82 -2.73; W 0.03 7.14 -2.72; W 4.40 12.68 -2.69; O 1.35 9.98 -1.49; O 4.19 8.73 -1.39; O 3.35 14.21 -1.39; O 0.68 3.36 -1.23; O 3.29 4.24 -1.21; O 0.58 13.39 -1.14; Hf 5.03 4.91 -0.04; Zr 2.42 12.67 -0.04; Zr 2.40 2.61 -0.03; Hf 5.06 15.05 0.00; Zr 2.53 7.54 0.03; Hf 5.10 10.03 0.09; O 0.75 6.62 0.61; O 3.38 11.00 0.66; O 3.37 0.94 0.68; Hf 2.79 0.08 17.55; Hf 0.04 12.57 17.57; Hf 2.72 9.98 17.58; Hf 0.18 2.64 17.59; Hf 0.12 7.70 17.61; Hf 2.83 4.81 17.65; O 2.11 1.97 17.86; O 4.74 0.76 17.91; O 0.83 10.75 18.01; O 3.39 11.83 18.04; O 4.15 6.22 18.09; O 1.51 6.31 18.45; W 2.14 2.23 19.97; W 4.90 0.73 19.99; W 0.76 10.38 20.01; W 3.24 11.84 20.06; W 4.09 6.30 20.14; W 1.36 7.69 20.15; W 4.46 3.56 20.16; W 1.56 4.93 20.16; W 3.69 9.04 20.18; W 2.62 14.52 20.30; W 0.28 13.19 20.33"}}, "polarised_downwards": {"outcome": "It stays polar, with 108% of the bulk's polarisation across its middle.", "between_the_outermost_cation_planes_A": 17.59, "barriers_at_the_bottom_and_top_eV": {"HSE06's edges on r²SCAN+rVV10's line-up": {"for_electrons": [2.48, 1.92], "for_holes": [3.3, 3.86]}, "r²SCAN+rVV10": {"for_electrons": [2.06, 1.5], "for_holes": [2.56, 3.12]}, "PBEsol": {"for_electrons": [1.77, 1.23], "for_holes": [2.28, 2.82]}, "LDA": {"for_electrons": [1.7, 1.18], "for_holes": [2.3, 2.82]}, "RPBE": {"for_electrons": [1.84, 1.3], "for_holes": [2.32, 2.87]}, "TASK": {"for_electrons": [2.42, 1.82], "for_holes": [2.93, 3.53]}, "PBEsol_on_a_finer_k-mesh": {"for_electrons": [1.78, 1.25], "for_holes": [2.27, 2.8]}}, "upward_field_in_the_film_MV_per_cm": {"r²SCAN+rVV10": -3.2, "PBEsol": -3.0, "LDA": -3.0, "RPBE": -3.1, "TASK": -3.4}, "r²SCAN+rVV10_in_the_middle": {"upward_polarisation_of_its_structure_at_no_field_uC_per_cm2": -59.1, "upward_displacement_field_uC_per_cm2": -60.6, "strain_across_the_film_percent": -0.3}, "r²SCAN+rVV10_cation_planes_from_the_bottom": {"height_A": [0.0, 2.49, 5.0, 7.52, 10.04, 12.57, 15.1, 17.59], "cations'_offset_above_their_layer's_anions_A": [null, -0.32, -0.32, -0.31, -0.31, -0.31, -0.29, null], "that_offset_in_the_bulk_A": [-0.29, -0.29, -0.29, -0.29, -0.29, -0.29, -0.29, -0.29], "states_at_the_Fermi_level_per_eV_and_cation": [0.21, 0.0079, 0.00056, 4.8e-05, 1.9e-05, 0.00025, 0.0048, 0.1], "cations'_mean_Bader_charge_e": [2.28, 2.66, 2.67, 2.67, 2.67, 2.67, 2.67, 2.45]}, "r²SCAN+rVV10_interfaces": {"bottom": {"outermost_cations_to_the_electrode's_first_plane_A": 2.55, "that_plane's_buckling_A": 0.34, "outermost_non-metals'_heights_beyond_those_cations_A": {"O": [0.3, 0.33, 0.42, 0.45, 0.51, 0.9]}, "contacts_from_the_film_to_the_electrode": [{"pair": "O–W", "per_nm2": 8.8, "shortest_and_mean_A": [2.02, 2.09]}, {"pair": "Zr–W", "per_nm2": 15.1, "shortest_and_mean_A": [2.82, 3.25]}, {"pair": "Hf–W", "per_nm2": 15.1, "shortest_and_mean_A": [2.85, 3.3]}], "Bader_charge_of_the_electrode's_nearer_half_e_per_nm2": -0.09, "outermost_non-metals'_mean_Bader_charges_e": {"O": -1.26}, "search": "PET-MAD relaxed 192 structures, and DFT tried 4. In J/m² over the chosen one they had 0.00, 0.08, 0.11, 0.12 in r²SCAN+rVV10, roughly, and 0.00, 0.07, 0.09, 0.11 on PET-MAD."}, "top": {"outermost_cations_to_the_electrode's_first_plane_A": 2.79, "that_plane's_buckling_A": 0.25, "outermost_non-metals'_heights_beyond_those_cations_A": {"O": [1.13, 1.19, 1.22, 1.36, 1.37, 1.49]}, "contacts_from_the_film_to_the_electrode": [{"pair": "O–W", "per_nm2": 18.9, "shortest_and_mean_A": [2.06, 2.18]}, {"pair": "Hf–W", "per_nm2": 27.8, "shortest_and_mean_A": [2.93, 3.44]}], "Bader_charge_of_the_electrode's_nearer_half_e_per_nm2": 3.23, "outermost_non-metals'_mean_Bader_charges_e": {"O": -1.25}, "search": "PET-MAD relaxed 192 structures, and DFT tried 4. In J/m² over the chosen one they had 0.00, 0.05, 0.03, 0.19 in r²SCAN+rVV10, roughly, and 0.00, 0.02, 0.03, 0.08 on PET-MAD."}}, "r²SCAN+rVV10_structure": {"formula": "O96Hf27Zr21W55", "cell_A": [[5.245, 0.0, 0.0], [0.005, 15.105, 0.0], [-0.814, 6.385, 31.736]], "only_these_atoms_are_printed": "those from 0.7 Å inside the outermost cations' planes to 3.7 Å outside", "atoms_x_y_z_A": "W 4.97 6.93 -2.73; W 2.64 5.60 -2.72; W 1.58 11.09 -2.62; W 3.70 0.10 -2.59; W 0.78 1.46 -2.59; W 3.91 12.44 -2.58; W 1.18 13.81 -2.56; W 2.03 8.29 -2.47; W 4.51 9.73 -2.42; W 3.11 2.79 -2.40; W 0.34 4.30 -2.40; O 3.77 13.84 -0.90; O 1.13 13.91 -0.51; O 1.89 8.29 -0.45; O 4.47 9.42 -0.42; O 0.49 4.28 -0.33; O 3.11 3.02 -0.30; Zr 2.41 0.26 -0.08; Zr 2.54 10.17 0.00; Hf 5.11 12.47 0.01; Hf 5.07 2.40 0.01; Zr 2.48 4.95 0.02; Hf 5.22 7.59 0.04; O 1.86 14.16 16.93; O 1.86 4.10 16.93; O 4.46 8.50 16.99; Hf 0.15 5.08 17.50; Hf 2.70 7.56 17.55; Hf 0.18 0.06 17.60; Hf 2.83 12.49 17.61; Hf 2.82 2.44 17.63; Hf 0.20 10.20 17.65; O 4.67 1.75 18.72; O 1.96 10.90 18.78; O 4.54 11.77 18.81; O 1.10 6.39 18.95; O 1.91 0.93 18.96; O 3.91 5.17 19.08; W 0.87 2.47 20.27; W 2.27 9.32 20.30; W 5.22 8.01 20.30; W 4.29 13.36 20.32; W 3.73 0.87 20.33; W 2.80 6.62 20.33; W 1.38 14.62 20.43; W 0.33 5.10 20.43; W 3.15 3.80 20.48; W 4.61 10.56 20.50; W 1.85 12.06 20.52"}}, "run_times": ["r²SCAN+rVV10 relaxation of the film's bulk crystal in VASP (12 atoms): 974 s on 32 vCPUs (AMD EPYC).", "r²SCAN+rVV10, PBEsol, LDA, RPBE, TASK band edges of the film's bulk crystal in VASP (12 atoms): 110 s on 32 vCPUs (AMD EPYC).", "HSE06 band edges of the film's bulk crystal in VASP (12 atoms): 2,856 s on 32 vCPUs (AMD EPYC).", "r²SCAN+rVV10 Berry phases and PBEsol optical permittivity of the film's bulk crystal in VASP (12 atoms): 1,084 s on 32 vCPUs (AMD EPYC).", "r²SCAN+rVV10 relaxation of an electrode's bulk crystal in VASP (2 atoms): 181 s on 16 vCPUs (AMD EPYC).", "search for an interface's structure with the learned potential PET-MAD, 4 runs (127 atoms): 578 to 829 s each on 32 vCPUs (AMD EPYC, Intel Xeon).", "first relaxation of a capacitor with the learned potential PET-MAD, 18 runs (163 to 199 atoms): 17 to 67 s each on 8 vCPUs (AMD EPYC, Intel Xeon).", "r²SCAN+rVV10 relaxation of a capacitor in VASP, with steps from PET-MAD, 18 runs (163 to 199 atoms): 1,349 to 5,392 s each on 32 vCPUs (AMD EPYC, Intel Xeon).", "r²SCAN+rVV10 single point of a capacitor in VASP, with Bader charges by critic2, 3 runs (199 atoms): 2,114 to 2,843 s each on 32 vCPUs (AMD EPYC).", "PBEsol, LDA, RPBE single points of a capacitor in VASP, 3 runs (199 atoms): 1,261 to 2,054 s each on 32 vCPUs (AMD EPYC, Intel Xeon).", "PBEsol single point of a capacitor in VASP, 3 runs (199 atoms): 2,118 to 2,415 s each on 32 vCPUs (AMD EPYC).", "r²SCAN+rVV10 single point of a capacitor with spin in VASP, 3 runs (199 atoms): 2,469 to 9,455 s each on 32 vCPUs (AMD EPYC, Intel Xeon).", "TASK single point of a capacitor in VASP, 3 runs (199 atoms): 2,053 to 3,894 s each on 32 vCPUs (AMD EPYC).", "r²SCAN+rVV10 band edges and Berry phase of a crystal that repeats the film's middle in VASP, 3 runs (12 atoms): 75 to 86 s each on 32 vCPUs (AMD EPYC).", "tighter r²SCAN+rVV10 single point of a capacitor with spin in VASP (199 atoms): 4,264 s on 32 vCPUs (AMD EPYC)."]}